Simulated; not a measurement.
{"formula": "Cd2ZnTe2Se", "space_group": "Cmc2_1", "property": "infrared spectrum", "method": {"name": "r²SCAN+rVV10, from the harmonic vibrations at Γ and the Born charges, with the response to a field in r²SCAN", "program": "dft", "known_error": "In our tests of r²SCAN on 200 measured infrared and Raman lines of 41 crystals, half of the frequencies were within 1.6% and nine in ten within 7%, soft ones worst, but no intensity was compared with a measurement."}, "notes": ["By symmetry, the optical modes are 8A2, seen in Raman spectra alone; and 9A1 + 7B1 + 9B2, seen in both Raman and infrared spectra.", "Only a few kinds of bond are examined in naming a mode's motion, so it may also stretch others.", "The lines are at their harmonic, transverse frequencies. Stability away from Γ wasn't calculated. Intensities are areas, averaged over directions and for a mole of the formula as it's written. A relative one has the largest as 100, and is null where symmetry forbids the line. Brackets give the direction of the field that is absorbed. Only the main shares of the kinetic energy are given.", "The values leave out spin–orbit coupling.", "The remaining notes are on the crystal's structure and ground state.", "The gap in r²SCAN+rVV10 is typically 20 to 30% too narrow, by our tests.", "With spin–orbit coupling a gap in r²SCAN+rVV10 is usually too narrow, so it needn't be nearer the real one than the gap without."], "values": {"infrared_active_lines": 25, "strongest_line_cm-1": 168, "its_intensity_km_per_mol": 203, "total_intensity_km_per_mol": 848, "highest_polar_longitudinal_frequency_cm-1": 223, "lines": [{"frequency_cm-1": 32, "symmetry": "A1 (∥ c)", "relative_intensity": 0, "raman_active": true, "kinetic_energy": "Cd 46%, Te 40%"}, {"frequency_cm-1": 32, "symmetry": "A2", "relative_intensity": null, "raman_active": true, "kinetic_energy": "Cd 48%, Te 36%"}, {"frequency_cm-1": 47, "symmetry": "B1 (∥ a)", "relative_intensity": 0, "raman_active": true, "kinetic_energy": "Cd 63%, Te 37%"}, {"frequency_cm-1": 49, "symmetry": "A2", "relative_intensity": null, "raman_active": true, "kinetic_energy": "Cd 63%, Te 29%"}, {"frequency_cm-1": 56, "symmetry": "A1 (∥ c)", "relative_intensity": 0, "raman_active": true, "kinetic_energy": "Cd 53%, Te 23%"}, {"frequency_cm-1": 56, "symmetry": "B2 (∥ b)", "relative_intensity": 0, "raman_active": true, "kinetic_energy": "Cd 54%, Te 23%"}, {"frequency_cm-1": 58, "symmetry": "A2", "relative_intensity": null, "raman_active": true, "kinetic_energy": "Cd 42%, Te 39%, Zn 16%"}, {"frequency_cm-1": 60, "symmetry": "B1 (∥ a)", "relative_intensity": 0, "raman_active": true, "kinetic_energy": "Cd 53%, Te 24%, Zn 15%"}, {"frequency_cm-1": 60, "symmetry": "B2 (∥ b)", "relative_intensity": 0, "raman_active": true, "kinetic_energy": "Cd 39%, Te 32%, Zn 22%"}, {"frequency_cm-1": 69, "symmetry": "A1 (∥ c)", "relative_intensity": 1, "raman_active": true, "kinetic_energy": "Zn 47%, Se 32%, Cd 17%"}, {"frequency_cm-1": 113, "symmetry": "B1 (∥ a)", "relative_intensity": 1, "raman_active": true, "kinetic_energy": "Cd 40%, Te 37%"}, {"frequency_cm-1": 113, "symmetry": "A2", "relative_intensity": null, "raman_active": true, "kinetic_energy": "Te 40%, Cd 38%"}, {"frequency_cm-1": 121, "symmetry": "B2 (∥ b)", "relative_intensity": 3, "raman_active": true, "kinetic_energy": "Cd 65%, Zn 20%"}, {"frequency_cm-1": 123, "symmetry": "A1 (∥ c)", "relative_intensity": 4, "raman_active": true, "kinetic_energy": "Te 42%, Cd 41%"}, {"frequency_cm-1": 129, "symmetry": "B2 (∥ b)", "relative_intensity": 0, "raman_active": true, "kinetic_energy": "Te 62%, Zn 20%, Se 18%"}, {"frequency_cm-1": 134, "symmetry": "B1 (∥ a)", "relative_intensity": 19, "raman_active": true, "kinetic_energy": "Te 52%, Cd 42%"}, {"frequency_cm-1": 136, "symmetry": "A2", "relative_intensity": null, "raman_active": true, "kinetic_energy": "Te 50%, Cd 38%"}, {"frequency_cm-1": 143, "symmetry": "A1 (∥ c)", "relative_intensity": 66, "raman_active": true, "kinetic_energy": "Te 53%, Cd 44%"}, {"frequency_cm-1": 147, "symmetry": "B2 (∥ b)", "relative_intensity": 66, "raman_active": true, "kinetic_energy": "Te 51%, Cd 44%"}, {"frequency_cm-1": 147, "symmetry": "A2", "relative_intensity": null, "raman_active": true, "kinetic_energy": "Te 59%, Cd 39%"}, {"frequency_cm-1": 150, "symmetry": "B1 (∥ a)", "relative_intensity": 0, "raman_active": true, "kinetic_energy": "Te 63%, Cd 36%"}, {"frequency_cm-1": 150, "symmetry": "A1 (∥ c)", "relative_intensity": 9, "raman_active": true, "kinetic_energy": "Te 58%, Cd 36%"}, {"frequency_cm-1": 157, "symmetry": "B2 (∥ b)", "relative_intensity": 0, "raman_active": true, "kinetic_energy": "Te 45%, Cd 38%"}, {"frequency_cm-1": 161, "symmetry": "B2 (∥ b)", "relative_intensity": 5, "raman_active": true, "kinetic_energy": "Te 41%, Cd 22%, Zn 21%"}, {"frequency_cm-1": 164, "symmetry": "A1 (∥ c)", "relative_intensity": 0, "raman_active": true, "kinetic_energy": "Zn 35%, Te 25%, Se 23%"}, {"frequency_cm-1": 167, "symmetry": "A2", "relative_intensity": null, "raman_active": true, "kinetic_energy": "Zn 43%, Te 33%"}, {"frequency_cm-1": 168, "symmetry": "B1 (∥ a)", "relative_intensity": 100, "raman_active": true, "kinetic_energy": "Zn 53%, Te 29%"}, {"frequency_cm-1": 179, "symmetry": "A2", "relative_intensity": null, "raman_active": true, "kinetic_energy": "Se 51%, Cd 22%"}, {"frequency_cm-1": 181, "symmetry": "B1 (∥ a)", "relative_intensity": 14, "raman_active": true, "kinetic_energy": "Se 56%, Cd 23%, Te 18%"}, {"frequency_cm-1": 185, "symmetry": "A1 (∥ c)", "relative_intensity": 28, "raman_active": true, "kinetic_energy": "Se 48%, Zn 30%"}, {"frequency_cm-1": 196, "symmetry": "B2 (∥ b)", "relative_intensity": 21, "raman_active": true, "kinetic_energy": "Se 62%, Zn 34%", "motion": "stretches Zn–Se"}, {"frequency_cm-1": 205, "symmetry": "B2 (∥ b)", "relative_intensity": 36, "raman_active": true, "kinetic_energy": "Se 49%, Zn 49%", "motion": "stretches Zn–Se"}, {"frequency_cm-1": 211, "symmetry": "A1 (∥ c)", "relative_intensity": 42, "raman_active": true, "kinetic_energy": "Se 58%, Zn 41%", "motion": "stretches Zn–Se"}]}, "structure": {"cell": {"a": 13.283, "b": 7.594, "c": 7.158}, "sites": [["Cd", "8b", 0.1564, 0.1779, 0], ["Zn", "4a", 0, 0.3558, 0.4768], ["Te", "8b", 0.1562, 0.1794, 0.6063], ["Se", "4a", 0, 0.3562, 0.1321]], "relaxed_in": "r²SCAN+rVV10", "starting_structure": "a calculated one from the Alexandria database"}, "ground_state": {"method": "r²SCAN+rVV10", "program": "dft", "energy_above_hull_meV_per_atom": 30, "magnetic_order": "none"}, "notes_on_the_results": {"notes": ["The Born charges, as means over directions and each element's atoms, are 2.18 for Cd, 2.09 for Zn, −2.03 for Te and −2.40 for Se."]}, "run_times": {"this_property": ["r²SCAN+rVV10 finite-difference Γ-point phonons with their ground state (12 atoms, 72 k-points): 3.7 min on 16 vCPUs (AMD EPYC).", "r²SCAN DFPT permittivity and Born charges with their ground state (12 atoms, 72 k-points, 6×6×6 k-mesh for the density and further k-points of its own for the field's response): 8.9 min on 4 vCPUs (Intel Xeon 6975P-C).", "Together these used 95 vCPU-minutes."]}}